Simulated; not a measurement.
{"formula": "V2Cr8Fe", "space_group": "C2/m", "property": "plasma frequency and Fermi velocity", "method": {"name": "r²SCAN", "program": "The DFT code and BoltzTraP2 26.3.1", "known_error": "In our tests on 28 metals, its plasma frequencies missed the measured ones by 13% in the median and were mostly too high, most of all in the magnets Fe and FeSn, at 1.7 and 2.6 times the measured."}, "notes": ["BoltzTraP2 interpolated the bands from 4158 irreducible k-points. The sums over the Fermi surface are at 300 K, without spin–orbit coupling. The plasma frequency is Drude's, unscreened. All electrons are taken to have one mean free path λ, which isn't calculated. Correlations that make electrons heavier are left out.", "These are the figures of the magnetic order that is given, and can change much with that order.", "The remaining notes are on the crystal's structure and ground state.", "r²SCAN puts the magnetic metals Cr, Fe and Co too low in energy beside many of their compounds, so one that has been made can seem unstable, most of all where that element is among its competing phases.", "r²SCAN can give a metal moments that are too large, or that the real one lacks, and can choose the wrong order."], "values": {"plasma_frequency_eV": 2.31, "rms_fermi_velocity_1e5_m_per_s": 2.43, "resistivity_times_mean_free_path_1e-16_ohm_m2": 26.2, "lowest_plasma_frequency_eV": 1.88, "highest_plasma_frequency_eV": 2.76, "resistivity_times_mean_free_path_along_best_axis_1e-16_ohm_m2": 17.2, "resistivity_times_mean_free_path_along_worst_axis_1e-16_ohm_m2": 40.9}, "structure": {"cell": {"a": 14.998, "b": 2.954, "c": 6.618, "beta": 105.76}, "sites": [["V", "4i", 0.2734, 0, 0.3624], ["Cr", "4i", 0.0902, 0, 0.4512], ["Cr", "4i", 0.1806, 0, 0.9068], ["Cr", "4i", 0.3629, 0, 0.8212], ["Cr", "4i", 0.4561, 0, 0.2747], ["Fe", "2a", 0, 0, 0]], "relaxed_in": "r²SCAN", "starting_structure": "a calculated one from the Alexandria database"}, "ground_state": {"method": "r²SCAN", "program": "dft", "energy_above_hull_meV_per_atom": 97, "magnetic_order": "antiferromagnetic"}, "notes_on_the_results": {"notes": ["The plasma frequency is 2.76 eV along b, 2.18 at 3° from [10−1] and 1.88 at 24° from the normal to the ab plane, with a root mean square of 2.31. On their own k-mesh, these sums have 0.44 states per eV and atom at the Fermi level.", "The resistivity times λ is 17.2 × 10⁻¹⁶ Ω m² along b, 31.2 at 25° from c and 40.9 at 15° from [101], with a harmonic mean of 26.2."]}, "run_times": {"this_property": ["r²SCAN single point with band energies, 31 runs (22 atoms, 336 k-points, spin-polarised): from 56 s (bands at 83 k-points) to 3.9 min (bands at 297 k-points) on 16 vCPUs, summing to 64 min.", "BoltzTraP2, band interpolation and Boltzmann transport, 4 runs (22 atoms): from 5 s (26 bands, 222 irreducible k-points) to 17 s (26 bands, 1,526 irreducible k-points) on 4 vCPUs (AMD EPYC), summing to 36 s.", "BoltzTraP2, band interpolation and Boltzmann transport (22 atoms, 26 bands, 4,158 irreducible k-points): 46 s on 32 vCPUs (Intel Xeon).", "Together these used 18 vCPU-hours."]}}